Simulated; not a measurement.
{"formula": "CdSe", "space_group": "P6_3mc", "property": "the electronic and static permittivities, Born charges and optical vibrations at Γ", "method": {"name": "the dielectric response, starting from the crystal as relaxed in RPBE", "program": "our DFT code", "run_in": "RPBE", "as_run": ["Our DFT code calculated the response to a field and the vibrations at Γ by perturbation theory in RPBE, for the relaxed crystal. The k-mesh may be coarse for the vibrations. It wasn't refined further, since a small error in their forces would change the static permittivity by under 4%."], "by_quantity": ["birefringence: RPBE, of the electrons alone, at long wavelengths; in size", "refractive index: RPBE, of the electrons alone, at long wavelengths"], "in_general": "Perturbation theory gives the electronic permittivity and, except in most magnets, the Born charges. Where it can't take the ground state's functional, another stands in. Harmonic vibrations give the ions' part. Against measurements, r²SCAN's electronic permittivity was typically 5% off (HSE06's 2%), at worst 31% high or 66% low, and the top frequency 3%. Across 120 crystals, r²SCAN's static permittivity was typically 4% off below 20, and 21% above. Our DFT code gives the electrons' response and force constants. A repeat uses VASP. Our own scripts take slopes where runs give only forces or Berry phases, impose symmetry and sum rules, find the modes, and apply Gonze and Lee's formulas.", "caveats": ["In our tests r²SCAN's ε∞ was 7% above measurement in GaAs, but 29% in Cu₂O, whose band edge has d states."]}, "notes": ["Our DFT code calculated the response to a field and the vibrations at Γ by perturbation theory in RPBE, for the relaxed crystal. The k-mesh may be coarse for the vibrations. It wasn't refined further, since a small error in their forces would change the static permittivity by under 4%."], "caution": "Some of these results are doubtful; see the notes after them.", "values": {"electronic_permittivity": 7.44, "static_permittivity": 11.9, "refractive_index": 2.727, "birefringence": 0.014, "lowest_optical_vibration_at_Γ_in_cm⁻¹": 36, "highest_vibration_at_Γ_without_the_longitudinal_shift_in_cm⁻¹": 164, "highest_vibration_at_Γ_with_the_longitudinal_shift_in_cm⁻¹": 183}, "structure": {"cell": {"a": 4.445, "c": 7.254}, "sites": [["Cd", "2b", "1/3", "2/3", 0], ["Se", "2b", "1/3", "2/3", 0.3759]], "relaxed_in": "RPBE", "starting_structure": "a measured one from the Crystallography Open Database"}, "notes_on_the_results": {"notes": ["Electronic permittivity ε∞, with the ions held: 7.41 in the plane of a and b and 7.49 along c, with a mean of 7.44. Well below the gap and above the vibrations, the mean gives a refractive index of 2.727, and the birefringence is 0.014, with the higher index for a field along c. In RPBE, whose gaps are usually too narrow, the least direct gap is only 0.62 eV, so the index and the figures that follow from it may be too large. In our tests r²SCAN's ε∞ was 7% above measurement in GaAs, but 29% in Cu₂O, whose band edge has d states.", "Born charges in e, as means over directions: Cd +2.33, Se −2.33. For a shift and a field along c they are +2.40 and −2.40.", "Static permittivity, with the ions free and the cell held: 11.6 in the plane of a and b and 12.4 along c, with a mean of 11.9. Of the 4.45 that the ions add to the mean, 2.81 comes from the vibration at 146 cm⁻¹ (kinetic energy 59% Se and 41% Cd) and 1.64 from that at 142 cm⁻¹ (59% Se and 41% Cd). The polar vibrations' mean frequency, weighted by what each adds and taken over inverse squares, is 144 cm⁻¹.", "Optical vibrations at Γ, without the longitudinal shift, in cm⁻¹: 36 (×2), 114, 142*, 146* (×2), 148 (×2), 164. Those marked * are infrared-active. The lowest one's kinetic energy is 67% Cd and 33% Se, and the highest one's 89% Se and 11% Cd. With the field that a long polar wave brings, the highest frequency in any direction is 183 cm⁻¹, and that vibration's kinetic energy is 59% Se and 41% Cd."], "on_the_method": {"caveats": ["In RPBE, whose gaps are usually too narrow, the least direct gap is only 0.62 eV, so the index and the figures that follow from it may be too large."]}}, "run_times": {"this_calculation": ["Our DFT code, RPBE DFPT Γ-point phonons, permittivity and Born charges with their ground state (4 atoms, 405 k-points, 1,568-point non-uniform k-mesh for the field's response in a reduced basis): 3.1 min on 4 vCPUs (Intel Xeon)."]}}